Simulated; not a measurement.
{"formula": "Pa2MgIr2", "space_group": "P4/mbm", "property": "relaxed structure and formation energy", "method": {"name": "r²SCAN", "program": "dft", "known_error": "On compounds of Pa to Cm in our tests, with or without rVV10, it missed over 50 measured formation enthalpies by 0.07 to 0.08 eV per atom and 147 volumes by 2.2% on average. Its competing phases and elements may have used any of our builds. Put on one zero, their energies agreed within 0.13 meV per atom in nine of ten, but about one magnetic run in fifty ended in another state."}, "notes": ["A learned potential took the relaxation's first steps, and DFT finished it. No distortion of lower symmetry was looked for, except any that an order of spins or orbitals brings, so the crystal may be unstable against one.", "The values with spin–orbit coupling rest on a further run, with no atom moved. All the others leave it out. With Pa to Cm we haven't tested the coupling's effect on the formation energy against measurement, and it can differ much between functionals and between programs.", "The hull is built from a list of measured and predicted phases of these elements, in the same method. Most of those were relaxed by a learned potential and then loosely by DFT, which in a few left the potential's cell as it was.", "In our tests the cohesive energies of 22 transition metals missed by 0.4 eV per atom on average, and a compound carries its elements' errors in proportion.", "In our tests the cohesive energies of Th to Cm missed by up to 1 eV per atom.", "The states at the Fermi level are averaged over about 0.1 eV.", "Our list of phases has no other structure of this formula, so none was compared.", "Few compounds of Pa have been made, so a missing competing phase is likelier than usual.", "Protactinium has no stable isotope, so this crystal is radioactive.", "DFT can miss strong correlation in the 5f bands of protactinium, so the real states at the Fermi level may be quite different."], "values": {"formation_energy_eV_per_atom": -0.773, "energy_above_hull_meV_per_atom": 3, "cohesive_energy_eV_per_atom": 6.51, "band_gap_eV": 0.0, "states_at_fermi_level_per_eV_per_atom": 0.99, "unenhanced_sommerfeld_coefficient_mJ_per_K2_per_mol_of_atoms": 2.34, "density_g_per_cm3": 13.72, "volume_Å3_per_atom": 21.07, "magnetic_order": "none", "formation_energy_with_spin_orbit_eV_per_atom": -0.805, "band_gap_with_spin_orbit_eV": 0.0, "states_at_fermi_level_with_spin_orbit_per_eV_per_atom": 1.07, "dimensions_of_bonding": 3, "is_polar": false, "nearest_neighbours_Å": {"Pa–Ir": 2.76, "Mg–Ir": 2.96}, "neighbours": {"Pa": "6 Ir (2 at 2.76 and 4 at 2.97 Å), 4 Mg at 3.37 Å and 3 Pa (2 at 3.62 and 1 at 3.63 Å)", "Mg": "4 Ir at 2.96 Å, 8 Pa at 3.37 Å and 2 Mg at 3.62 Å", "Ir": "6 Pa (2 at 2.76 and 4 at 2.97 Å), 2 Mg at 2.96 Å and 1 Ir at 2.98 Å"}, "lowest_mixture_of_other_formulas": [{"formula": "PaIr", "space_group": "Cmcm", "share_of_atoms": 0.8, "formation_energy_eV_per_atom": -0.969, "structure_is_by_analogy": true}, {"formula": "Mg", "share_of_atoms": 0.2}], "energy_above_that_mixture_meV_per_atom": 3}, "structure": {"cell": {"a": 7.63, "c": 3.62}, "sites": [["Pa", "4g", 0.1684, 0.6684, 0], ["Mg", "2b", 0, 0, 0.5], ["Ir", "4h", 0.362, 0.862, 0.5]], "relaxed_in": "r²SCAN", "before_relaxation": {"source": "a calculated one from the Open Quantum Materials Database", "space_group": "P4/mbm", "cell": {"a": 7.641, "c": 3.651}, "sites": [["Pa", "4g", 0.1668, 0.6668, 0], ["Mg", "2b", 0, 0, 0.5], ["Ir", "4h", 0.3614, 0.8614, 0.5]]}}, "notes_on_the_results": {"notes": ["The formation energy is relative to tetragonal Pa, hcp Mg and fcc Ir.", "The relaxed crystal is itself among the listed phases, one from OQMD.", "No lower state came from starting with parallel or opposed spins."]}, "run_times": {"relaxation_and_ground_state": ["The learned potential PET-MAD, first guess at the structure, which DFT may not use (10 atoms): 8 s on 4 vCPUs (AMD EPYC).", "r²SCAN single point, 11 runs (10 atoms): from 13 s (160 k-points, light settings) to 69 s (160 k-points, spin-polarised, light settings) on 4 vCPUs (Intel Xeon), summing to 5.5 min.", "r²SCAN single point, 6 runs (20 atoms, spin-polarised, light settings): from 20 s to 33 s (both of those: 96 k-points) on 16 vCPUs (Intel Xeon), summing to 2.5 min.", "r²SCAN relaxation (10 atoms, 180 k-points, 5 steps): 29 s on 4 vCPUs (Intel Xeon).", "r²SCAN single point with band energies (10 atoms, 275 k-points, bands at 128 k-points): 13 s on 16 vCPUs (Intel Xeon).", "r²SCAN single point with density of states (10 atoms, 108 k-points, 864-point k-mesh for the density of states): 42 s on 4 vCPUs (Intel Xeon).", "r²SCAN+SOC single point with density of states (10 atoms, 108 k-points, 864-point k-mesh for the density of states): 36 s on 16 vCPUs (Intel Xeon).", "Together these used 80 vCPU-minutes."]}}